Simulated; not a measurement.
{"formula": "ScUCl6", "space_group": "C2/m", "property": "effective masses", "method": {"name": "r²SCAN+rVV10 without spin–orbit coupling or phonons, as the bare bands' conductivity masses, averaged over each edge's carriers at 300 K", "program": "The DFT code and BoltzTraP2 26.3.1", "known_error": "We have no test on magnets or on bands as narrow as its holes', whose masses depend strongly on the functional, and whose real carriers often hop as small polarons."}, "notes": ["A carrier's mass is the harmonic mean over directions.", "The distance to the next band is the least at one k-point, among the states within 0.1 eV of the edge.", "The masses are averaged over magnetic domains.", "The moments are held in their order, which a real crystal may have lost at 300 K. Another order, even of nearly the same energy, can halve or double a heavy mass.", "Values are capped at 50 mₑ. A heavier mass is only rough, and the interpolation's noise can make it far too light.", "In reality an actinide's 5f bands are much changed by spin–orbit coupling and by correlation, which are left out, so the figures for any edge that is made of them are only a rough guide.", "The remaining notes are on the crystal's structure and ground state.", "A partly filled 5f shell has several states in r²SCAN, and a calculation can end in one that is up to 0.1 eV per atom above the lowest, with another gap and another ranking of the magnetic orders. In our tests against measurement, r²SCAN bound uranium's fluorides and chlorides too strongly, by 0.06 to 0.24 eV per atom, and most at its highest valences.", "The ground state's moments on uranium are the spins alone, without the orbital moments that spin–orbit coupling brings. The real moments on uranium, and their order, may be quite different, or they may vanish.", "r²SCAN puts the filled 5f levels of uranium too high and the empty ones too low, so the real gap may be much wider than r²SCAN's, as it was by 1.5 to 2 eV in our tests of three dioxides.", "With spin–orbit coupling a gap in r²SCAN+rVV10 is usually too narrow, so it needn't be nearer the real one than the gap without.", "r²SCAN+rVV10 can choose the wrong magnetic order, or give one to a crystal that really has none."], "caution": "Some of these results are doubtful; see the notes after them.", "structure": {"cell": {"a": 6.564, "b": 10.783, "c": 6.485, "beta": 106.06}, "sites": [["Sc", "2a", 0, 0, 0], ["U", "2d", 0, 0.5, 0.5], ["Cl", "4i", 0.2506, 0, 0.7745], ["Cl", "8j", 0.2185, 0.1618, 0.2366]], "relaxed_in": "r²SCAN+rVV10", "starting_structure": "a calculated one from the Alexandria database"}, "values": {"electron_mass_mₑ": 2.7, "electron_masses_by_direction_mₑ": {"at 5° from [101]": 1.6, "along b": 2.8, "at 4° from [10−1]": 7.3}, "electron_mass_within_layers_mₑ": 2.7, "electron_density_of_states_mass_mₑ": 3.1, "effective_density_of_conduction_states_at_300_K_per_cm3": 1.4e+20, "distance_to_the_next_conduction_band_of_its_spin_eV": 0.02, "hole_mass_mₑ": 35, "hole_masses_by_direction_mₑ": {"along [101]": 15, "along [10−1]": "over 50", "along b": "over 50"}, "hole_mass_within_layers_mₑ": 24, "hole_density_of_states_mass_mₑ": 28, "effective_density_of_valence_states_at_300_K_per_cm3": 3.7e+21, "distance_to_the_next_valence_band_of_its_spin_eV": 0.0}, "ground_state": {"method": "r²SCAN+rVV10", "program": "dft", "energy_above_hull_meV_per_atom": 89, "magnetic_order": "antiferromagnetic"}, "notes_on_the_results": {"notes": ["Holes: 15.1 mₑ along [101], 60 along [10−1] and 440 along b, with a harmonic mean of 35.2. Within the layers the mass runs from 15.1 mₑ along [101] to 60 along [10−1], with a harmonic mean of 24.1, or 23.2 with the heavier counted as 50. Their density-of-states mass, with all bands and valleys, is 28.0 mₑ. Two bands of one spin meet at the edge, to within 5 meV.", "The gap of these bands, 0.75 eV, is well under HSE06's, 2.00, so their edges may be other states than the real ones, or have other shapes.", "The magnetic cell is twice as large as the crystal's primitive cell. That folds the bands, so the next band can be the same one, brought from another wavevector."]}, "run_times": {"this_property": ["r²SCAN+rVV10 single point with band energies, 5 runs (16 atoms, 100 k-points, spin-polarised): from 58 s (bands at 263 k-points) to 2.1 min (bands at 320 k-points) on 16 vCPUs, summing to 8.5 min.", "BoltzTraP2, band interpolation and Boltzmann transport (16 atoms, 18 bands, 592 irreducible k-points): 11 s on 4 vCPUs (Intel Xeon).", "Together these used 2.3 vCPU-hours."]}}